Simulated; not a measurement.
{"formula": "BaFe12O19", "space_group": "P6_3/mmc", "property": "relaxed structure and ground state", "method": {"name": "revPBE+D3", "program": "dft", "in_general": "The crystal is relaxed with density functional theory in a plane-wave PAW code, using revPBE+D3, with spin. That is revPBE, a GGA functional, with the D3(BJ) correction for dispersion forces. DFT starts from a learned potential's guess (PET-MAD or PET-OMat) where that lies near the starting structure, and from the starting structure too where the guess goes far. A few collinear magnetic orders are tried wherever a moment survives, and the relaxation keeps the starting symmetry unless such an order lowers it. All this is at 0 K, for perfectly ordered crystals, without zero-point energy, spin–orbit coupling or a Hubbard U.", "caveats": ["The ground state's runs didn't search the filling of the open d or f shell, so a state of lower energy, perhaps with a gap, may have been missed."]}, "caution": "Some of these results are doubtful; see the notes after them.", "structure": {"cell": {"a": 5.862, "c": 23.149}, "sites": [["Ba", "2c", "1/3", "2/3", 0.25], ["Fe", "2a", 0, 0, 0], ["Fe", "2b", 0, 0, 0.25], ["Fe", "4f", "1/3", "2/3", 0.5263], ["Fe", "4f", "1/3", "2/3", 0.6901], ["Fe", "12k", 0.1689, 0.3378, 0.1084], ["O", "4e", 0, 0, 0.153], ["O", "4f", "1/3", "2/3", 0.055], ["O", "6h", 0.8171, 0.6342, 0.25], ["O", "12k", 0.1586, 0.3172, 0.552], ["O", "12k", 0.5009, 0.0018, 0.1507]], "relaxed_in": "revPBE+D3", "starting_structure": "a measured one from the Crystallography Open Database", "before_relaxation": {"space_group": "P6_3/mmc", "cell": {"a": 5.865, "c": 23.099}, "sites": [["Ba", "2c", "1/3", "2/3", 0.25], ["Fe", "2a", 0, 0, 0], ["Fe", "2b", 0, 0, 0.25], ["Fe", "4f", "1/3", "2/3", 0.528], ["Fe", "4f", "1/3", "2/3", 0.6897], ["Fe", "12k", 0.1666, 0.3332, 0.1083], ["O", "4e", 0, 0, 0.1519], ["O", "4f", "1/3", "2/3", 0.0555], ["O", "6h", 0.812, 0.624, 0.25], ["O", "12k", 0.159, 0.318, 0.5523], ["O", "12k", 0.5, 0, 0.1493]]}}, "values": {"volume_Å3_per_atom": 10.77, "density_g_per_cm3": 5.36, "formation_energy_eV_per_atom": -1.345, "band_gap_eV": 0.0, "magnetic_order": "ferrimagnetic", "net_spin_moment_μB_per_formula_unit": 19.98, "largest_atomic_spin_moment_μB": 3.58}, "measured": ["Measured at an unlisted temperature: a = 5.865 Å and c = 23.099 Å (Collomb et al., Journal of Magnetism and Magnetic Materials, 1986; COD 1008328). The relaxed volume is 0.1% larger. In the measured cell, the relaxed fractional coordinates put every atom within 0.06 Å of its measured place."], "notes_on_the_results": {"notes": ["Relaxed BaFe₁₂O₁₉: space group P6_3/mmc, 64 atoms in the primitive cell, 10.77 Å³ per atom, 5.36 g/cm³", "Neighbours: Ba has 12 O (6 at 2.86 and 6 at 2.94 Å) [BaO₁₂ anticuboctahedron]. Fe1 and Fe4 have 6 O at 1.91 to 2.06 Å [FeO₆ octahedron, angles 80 to 99°]. Fe2 has 5 O (3 at 1.86 and 2 at 2.24 Å) [FeO₅ trigonal bipyramid]. Fe3 has 4 O (3 at 1.87 and 1 at 1.88 Å) [FeO₄ tetrahedron]. Fe5 has 6 O at 1.95 to 2.12 Å [FeO₆ octahedron, angles 82 to 98°]. O1 has 4 Fe (3 at 2.00 and 1 at 2.24 Å). O2 and O4 have 4 Fe at 1.87 to 2.12 Å. O3 has 3 Fe (1 at 1.86 and 2 at 2.06 Å) and 2 Ba at 2.94 Å. O5 has 3 Fe (1 at 1.91 and 2 at 1.95 Å) and 1 Ba at 2.86 Å. The shortest Fe–Fe distance is 2.77 Å and Ba–Fe 3.38 Å.", "Formation energy: −1.345 eV per atom, from bcc Ba (space group Im-3m), ferromagnetic bcc Fe (space group Im-3m) and O₂ molecules.", "D3's coefficients for Fe aren't steady in this crystal. As its lengths go from 85% to 102%, their change moves D3's energy by 39 meV per atom, by the program s-dftd3. In our tests of HSE06+D3, crystals in which it moved by over 8 meV per atom typically came out 2% larger in volume than in r²SCAN+rVV10, and others 3% smaller. So this cell and its energy may be false.", "Magnetism: undecided, since the lowest states are too close to rank with confidence. One has a net moment of 13.7 μB per formula unit, and the results here are for another, which is ferrimagnetic, with a net moment of 19.98 μB per formula unit (μ₀M = 0.676 T). Spins are parallel out to 3.04 Å, and opposed in all of the Fe1–Fe3 pairs at 3.44 Å and in all of the Fe4–Fe5 pairs at 3.49 Å. The moments within atomic spheres, whose radii are about 0.4 of each atom's shortest bond and so grow with it, are Fe1 3.58, Fe2 3.28, Fe3 −3.18, Fe4 −3.08, Fe5 3.52, O1 0.40, O2 0.12, O3 0.08, O4 0.09, O5 0.18 μB.", "This is the lowest state found from 109 collinear starts. On one structure close to the final one, rougher runs with fewer k-points give the states these energies in meV per Fe, by the share of pairs that are opposed: none of Fe4–Fe4 at 2.78 Å, none of Fe5–Fe5 at 2.90 Å, all of Fe1–Fe5 at 3.01 Å, none of Fe1–Fe3 at 3.42 Å, all of Fe4–Fe5 at 3.48 Å and all of Fe2–Fe4 at 3.65 Å, −165; this order (none of Fe4–Fe4 at 2.78 Å, none of Fe5–Fe5 at 2.90 Å, none of Fe1–Fe5 at 3.01 Å, all of Fe1–Fe3 at 3.42 Å, all of Fe4–Fe5 at 3.48 Å and all of Fe2–Fe4 at 3.65 Å), −162; half of Fe4–Fe4 at 2.78 Å, none of Fe5–Fe5 at 2.90 Å, all of Fe1–Fe5 at 3.01 Å, none of Fe1–Fe3 at 3.42 Å, all of Fe4–Fe5 at 3.48 Å and 1/4 of Fe2–Fe4 at 3.65 Å, −130; all of Fe4–Fe4 at 2.78 Å, none of Fe5–Fe5 at 2.90 Å, half of Fe1–Fe5 at 3.01 Å, half of Fe1–Fe3 at 3.42 Å, all of Fe4–Fe5 at 3.48 Å and half of Fe2–Fe4 at 3.65 Å, −66; none of Fe4–Fe4 at 2.78 Å, none of Fe5–Fe5 at 2.90 Å, none of Fe1–Fe5 at 3.01 Å, none of Fe1–Fe3 at 3.42 Å, all of Fe4–Fe5 at 3.48 Å and all of Fe2–Fe4 at 3.65 Å, 0. With each relaxed and with the full k-points, this state lies 199 meV per Fe below parallel spins. The order that is lowest in the list has no final run to set against this one, so the pattern of the opposed spins is in doubt. The list leaves out further states, from −118 up.", "In the relaxed state with parallel spins, an ion's moment is under half of its size here, so that difference isn't a coupling of the spins, and isn't counted as one.", "Band gap (revPBE+D3): none, as the valence and conduction bands overlap, by at least 0.03 eV. The density of states at the Fermi level, averaged over about 0.1 eV, is 0.07 per eV per atom. Its spin polarisation is 8%, in favour of the majority spin. It is on the verge of being a half-metal, and isn't counted as one: the majority spin has a gap of 0.74 eV, with the Fermi level within 0.05 eV of its lower edge."], "on_the_method": {"caveats": ["The order that is lowest in the list has no final run to set against this one, so the pattern of the opposed spins is in doubt.", "D3's coefficients for Fe aren't steady in this crystal. As its lengths go from 85% to 102%, their change moves D3's energy by 39 meV per atom, by the program s-dftd3. In our tests of HSE06+D3, crystals in which it moved by over 8 meV per atom typically came out 2% larger in volume than in r²SCAN+rVV10, and others 3% smaller. So this cell and its energy may be false.", "D3's coefficients change steeply with this crystal's size, which may have given it a false cell, energy, modulus or magnetic order."]}}, "run_times": {"this_calculation": ["The learned potential PET-OMat, first guess at the structure, which DFT may not use (64 atoms): 13 s on 4 vCPUs (Intel Xeon).", "revPBE+D3 single point, 2 runs (64 atoms): 38 s (50 k-points, light settings) and 54 s (16 k-points, spin-polarised) on 4 vCPUs (AMD EPYC).", "revPBE+D3 single point, 100 runs (spin-polarised): from 18 s to 9.0 min (both of those: 64 atoms, 50 k-points, light settings) on 16 vCPUs, summing to 2.6 h.", "revPBE+D3 relaxation, with its SCF unconverged (64 atoms, 98 k-points, spin-polarised): 5.4 min on 16 vCPUs (AMD EPYC).", "revPBE+D3 relaxation (64 atoms, 98 k-points, spin-polarised, 8 steps): 1.9 h on 32 vCPUs (Intel Xeon).", "revPBE+D3 single point, 8 runs (64 atoms, spin-polarised): from 94 s to 17 min (both of those: 50 k-points, light settings) on 16 vCPUs, summing to 50 min.", "revPBE+D3 single point, 7 runs (64 atoms, 50 k-points, spin-polarised, light settings): 5.4 to 15 min each on 32 vCPUs, summing to 64 min.", "revPBE+D3 single point, with its SCF unconverged, 4 runs (64 atoms, 50 k-points, spin-polarised, light settings): 2.2 to 24 min each on 16 vCPUs, summing to 39 min.", "revPBE+D3 single point, with its SCF unconverged (64 atoms, 16 k-points, spin-polarised): 4.9 min on 4 vCPUs (AMD EPYC).", "revPBE+D3 relaxation, 10 runs (64 atoms, spin-polarised): from 68 s (98 k-points, 6 steps) to 12 min (98 k-points, 17 steps) on 16 vCPUs, summing to 40 min.", "revPBE+D3 single point with band energies, 3 runs (64 atoms, 243 k-points, spin-polarised): from 89 s (bands at 3 k-points) to 2.0 min (bands at 19 k-points) on 16 vCPUs, summing to 5.0 min.", "s-dftd3, D3 dispersion energies at several volumes (64 atoms): 2 s on 4 vCPUs (Intel Xeon).", "Together these used 174 vCPU-hours."]}}